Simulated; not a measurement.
{"material": "amorphous Hf₀.₇In₀.₃O₁.₈₅ on GaN", "family": "amorphous insulators on GaN and silicon carbide", "design": {"channel": "GaN", "host": "Hf", "guest": "In", "share": 0.3, "nitrogen": 0}, "what": "one cell of amorphous Hf₀.₇In₀.₃O₁.₈₅", "formula": "Hf28In12O74", "method": "Quenched from the melt with the learned potential PET-MAD, which also gave the vibrations, and relaxed with its cell in r²SCAN (our DFT code). The gap with vibrations is from one snapshot, so its difference from the gap at rest is noisy. A gap is at Γ. It passes over one filled level for every 20 anions, and up to as many empty ones that are spread over fewer than ten atoms. The optical permittivity is from r²SCAN in VASP.", "check_against_measurements": {"summary": "Barriers for holes were compared with 18 photoemission values from three groups, mostly of simple oxides on GaN. A change of insulator within one group's values was 0.63 eV off, against 1.03 eV for predicting no change, but among the metal oxides alone it was hardly better than predicting no change. Barriers for electrons failed the same check (1.6 eV off, no better than no change), and oxynitrides, the interface's own dipole and the other properties are unchecked.", "properties": {"barrier for holes": {"bar": "missed, with an error in a change of 0.63 eV, where 0.5 was allowed and predicting no change gives 1.03", "least_change_taken_as_resolved": "0.65 eV"}}, "failed": {"barrier for electrons": "an error in a change of 1.63 eV, against a bar of 0.50 and 1.60 for predicting no change"}}, "known_limit": "Against 12 measured cases on GaN and SiC, ten of this method's conduction edges were within about 0.8 eV, as often high as low. MgO's was about 3 eV too low, and that of an oxide of Al and Ti 1.5 eV too high. So a change in the barrier for electrons between insulators was no better than predicting none.", "caveats": ["By our own rule, a cell is partly crystallised if its cations' strongest Bragg peak is over half a perfect crystal's. Glassy ones have 0.15 to 0.4 of it, and some lie between.", "The hybrid's gaps of these glasses can miss those of real films by about 2 eV either way. Silica's is 9.9 eV against a measured 8.9 (Afanas'ev and Stesmans, 2000), and MgO's barriers on GaN are 2.3 eV for holes and 0.1 for electrons, against a measured 1.2 and 2.8 (Supardan and colleagues, 2019)."], "quench_ps": 14.4, "partly_crystallised": false, "density_g_cm3": 8.504, "optical_permittivity_zz": 4.231, "gap_ev": {"r2scan": 3.252, "hse06": 4.25, "dielectric_dependent_pbe0": 4.868, "dielectric_dependent_pbe0_with_vibrations": 4.456}, "cations": {"Hf": {"anions_around": 6.643, "median_bond_angstrom": 2.126}, "In": {"anions_around": 5.5, "median_bond_angstrom": 2.16}}, "largest_force_left_ev_angstrom": 0.049, "structure_from_learned_potential": {"lattice_angstrom": [[11.417, 0.0, 0.0], [0.0, 11.417, 0.0], [0.0, 0.0, 11.417]], "sites_fractional": [["O", 0.7777, 0.7991, 0.9503], ["O", 0.5102, 0.9468, 0.9909], ["O", 0.1789, 0.1793, 0.4957], ["Hf", 0.4212, 0.8695, 0.7946], ["Hf", 0.2165, 0.2175, 0.1265], ["O", 0.4302, 0.071, 0.4402], ["O", 0.7655, 0.5271, 0.9758], ["Hf", 0.3563, 0.8205, 0.3014], ["Hf", 0.5453, 0.5928, 0.8308], ["O", 0.3017, 0.9955, 0.8808], ["Hf", 0.5718, 0.3057, 0.7384], ["O", 0.219, 0.4591, 0.3774], ["O", 0.0446, 0.3537, 0.5378], ["Hf", 0.3867, 0.4529, 0.3025], ["Hf", 0.4436, 0.1502, 0.2807], ["Hf", 0.0684, 0.1996, 0.6399], ["In", 0.2706, 0.0179, 0.5189], ["O", 0.5559, 0.9844, 0.7507], ["Hf", 0.4407, 0.682, 0.5352], ["O", 0.0187, 0.1143, 0.7996], ["O", 0.296, 0.2783, 0.2849], ["O", 0.9732, 0.3761, 0.3339], ["In", 0.0555, 0.3437, 0.9255], ["Hf", 0.8472, 0.1698, 0.8033], ["O", 0.9089, 0.0686, 0.1633], ["O", 0.8998, 0.9411, 0.3774], ["O", 0.5293, 0.4631, 0.6734], ["Hf", 0.8722, 0.9337, 0.0463], ["O", 0.5031, 0.3177, 0.3694], ["In", 0.2905, 0.17, 0.8178], ["O", 0.2256, 0.8274, 0.1581], ["O", 0.6237, 0.6129, 0.5268], ["O", 0.8134, 0.0196, 0.9055], ["O", 0.0942, 0.1751, 0.2669], ["O", 0.3806, 0.537, 0.895], ["In", 0.177, 0.6287, 0.3766], ["Hf", 0.9242, 0.7561, 0.3332], ["O", 0.6594, 0.7483, 0.2032], ["O", 0.9779, 0.4923, 0.8532], ["O", 0.5586, 0.5194, 0.2976], ["O", 0.5782, 0.7862, 0.8447], ["O", 0.4339, 0.2623, 0.8439], ["O", 0.5068, 0.7679, 0.3931], ["Hf", 0.6032, 0.8057, 0.0516], ["O", 0.7895, 0.7459, 0.45], ["O", 0.542, 0.6395, 0.0084], ["O", 0.9383, 0.6652, 0.7165], ["O", 0.4411, 0.7909, 0.1411], ["O", 0.0617, 0.6473, 0.2386], ["O", 0.7339, 0.4286, 0.4046], ["In", 0.4445, 0.3486, 0.0006], ["Hf", 0.8623, 0.6324, 0.891], ["O", 0.8723, 0.5004, 0.5726], ["O", 0.3458, 0.7822, 0.9387], ["In", 0.0875, 0.9903, 0.2483], ["O", 0.1282, 0.3321, 0.7483], ["O", 0.1961, 0.6248, 0.9995], ["O", 0.0079, 0.9203, 0.6372], ["O", 0.7256, 0.9424, 0.1409], ["Hf", 0.346, 0.9387, 0.0557], ["Hf", 0.7564, 0.0411, 0.2927], ["O", 0.3736, 0.4595, 0.124], ["Hf", 0.8572, 0.9766, 0.5545], ["O", 0.7609, 0.0561, 0.6882], ["O", 0.415, 0.5222, 0.4756], ["O", 0.2063, 0.9266, 0.3735], ["O", 0.3896, 0.1879, 0.1051], ["O", 0.8087, 0.2081, 0.3396], ["O", 0.8147, 0.3769, 0.1499], ["O", 0.2086, 0.8091, 0.7474], ["O", 0.4248, 0.6926, 0.7151], ["O", 0.0702, 0.3551, 0.1126], ["Hf", 0.3691, 0.6354, 0.0651], ["Hf", 0.0149, 0.4724, 0.6822], ["Hf", 0.6643, 0.6534, 0.3379], ["In", 0.1113, 0.9547, 0.8093], ["O", 0.1904, 0.048, 0.0984], ["O", 0.833, 0.6181, 0.2761], ["Hf", 0.58, 0.4347, 0.4997], ["In", 0.946, 0.506, 0.1846], ["O", 0.2894, 0.7386, 0.4676], ["Hf", 0.8517, 0.3272, 0.5005], ["O", 0.6908, 0.008, 0.4623], ["Hf", 0.7076, 0.9117, 0.8024], ["O", 0.9761, 0.85, 0.1819], ["O", 0.2073, 0.078, 0.6855], ["O", 0.0335, 0.7065, 0.461], ["Hf", 0.0908, 0.7414, 0.0758], ["In", 0.2531, 0.638, 0.8165], ["O", 0.7724, 0.8351, 0.6615], ["Hf", 0.7879, 0.6573, 0.6099], ["O", 0.9265, 0.1413, 0.5387], ["O", 0.2157, 0.2614, 0.9563], ["O", 0.6015, 0.3231, 0.0952], ["O", 0.4958, 0.1869, 0.6336], ["O", 0.6876, 0.3141, 0.5868], ["O", 0.3283, 0.6355, 0.2553], ["O", 0.0312, 0.8668, 0.9557], ["In", 0.0825, 0.7523, 0.6277], ["O", 0.7171, 0.6137, 0.7656], ["O", 0.9539, 0.6356, 0.0418], ["O", 0.6932, 0.241, 0.8482], ["Hf", 0.5464, 0.0375, 0.5746], ["Hf", 0.1333, 0.3082, 0.3856], ["Hf", 0.7305, 0.362, 0.9834], ["O", 0.8894, 0.2667, 0.9534], ["O", 0.3927, 0.9858, 0.2292], ["O", 0.1558, 0.5808, 0.6694], ["In", 0.6687, 0.3298, 0.2633], ["O", 0.5846, 0.426, 0.8875], ["O", 0.9048, 0.3004, 0.6939], ["O", 0.6117, 0.1351, 0.2535], ["O", 0.4082, 0.9149, 0.6094], ["In", 0.9338, 0.2456, 0.1954]]}, "structure_after_r2scan": {"lattice_angstrom": [[11.625, 0.228, 0.092], [0.228, 11.063, -0.098], [0.092, -0.098, 11.485]], "sites_fractional": [["O", 0.7695, 0.7953, 0.9491], ["O", 0.5384, 0.9453, 0.9896], ["O", 0.163, 0.1591, 0.4819], ["Hf", 0.4252, 0.873, 0.7842], ["Hf", 0.2186, 0.223, 0.1131], ["O", 0.4167, 0.0658, 0.4368], ["O", 0.7691, 0.529, 0.9811], ["Hf", 0.3606, 0.8168, 0.298], ["Hf", 0.5447, 0.592, 0.819], ["O", 0.3252, 0.0158, 0.8739], ["Hf", 0.5861, 0.3005, 0.7401], ["O", 0.215, 0.458, 0.3859], ["O", 0.0409, 0.3436, 0.5369], ["Hf", 0.3814, 0.457, 0.3047], ["Hf", 0.4368, 0.1496, 0.2802], ["Hf", 0.0618, 0.1771, 0.6341], ["In", 0.264, 0.9985, 0.5167], ["O", 0.5501, 0.9997, 0.7413], ["Hf", 0.4411, 0.6943, 0.536], ["O", 0.0364, 0.1158, 0.8212], ["O", 0.2907, 0.2785, 0.2751], ["O", 0.9715, 0.3689, 0.3322], ["In", 0.0553, 0.3316, 0.9163], ["Hf", 0.8597, 0.1634, 0.8206], ["O", 0.8716, 0.0743, 0.1558], ["O", 0.8785, 0.9415, 0.3849], ["O", 0.5279, 0.4603, 0.6784], ["Hf", 0.8692, 0.923, 0.0547], ["O", 0.495, 0.3104, 0.3703], ["In", 0.2917, 0.1984, 0.7908], ["O", 0.2307, 0.8301, 0.1453], ["O", 0.617, 0.6142, 0.5362], ["O", 0.8126, 0.0148, 0.9169], ["O", 0.096, 0.1686, 0.2478], ["O", 0.3833, 0.5369, 0.8921], ["In", 0.1743, 0.6369, 0.3899], ["Hf", 0.9246, 0.7631, 0.3431], ["O", 0.6473, 0.6959, 0.1973], ["O", 0.9848, 0.4901, 0.8507], ["O", 0.5507, 0.5109, 0.3103], ["O", 0.5784, 0.7848, 0.8134], ["O", 0.4463, 0.254, 0.8374], ["O", 0.507, 0.7707, 0.3892], ["Hf", 0.6161, 0.7889, 0.0626], ["O", 0.7839, 0.7413, 0.4554], ["O", 0.5411, 0.6409, 0.9938], ["O", 0.9321, 0.6702, 0.7193], ["O", 0.4475, 0.7954, 0.1374], ["O", 0.0652, 0.6463, 0.2454], ["O", 0.7265, 0.4423, 0.406], ["In", 0.4477, 0.3433, 0.9958], ["Hf", 0.8618, 0.63, 0.8913], ["O", 0.8768, 0.5008, 0.5748], ["O", 0.3549, 0.7964, 0.9349], ["In", 0.1227, 0.9806, 0.2247], ["O", 0.1419, 0.3172, 0.7356], ["O", 0.2027, 0.629, 0.9935], ["O", 0.0053, 0.9516, 0.6205], ["O", 0.7339, 0.9037, 0.1656], ["Hf", 0.3736, 0.9536, 0.0465], ["Hf", 0.7499, 0.0392, 0.2951], ["O", 0.38, 0.4606, 0.1236], ["Hf", 0.8447, 0.9852, 0.5603], ["O", 0.7652, 0.0658, 0.7041], ["O", 0.4109, 0.5257, 0.481], ["O", 0.2084, 0.9147, 0.3663], ["O", 0.3893, 0.1731, 0.095], ["O", 0.7952, 0.214, 0.3397], ["O", 0.8078, 0.3825, 0.1573], ["O", 0.1948, 0.8178, 0.7621], ["O", 0.4125, 0.6896, 0.7145], ["O", 0.0662, 0.3558, 0.1066], ["Hf", 0.3721, 0.6408, 0.0559], ["Hf", 0.0193, 0.4682, 0.6781], ["Hf", 0.6735, 0.6351, 0.3478], ["In", 0.1439, 0.9696, 0.8683], ["O", 0.1876, 0.0518, 0.0607], ["O", 0.8418, 0.6225, 0.2803], ["Hf", 0.57, 0.4295, 0.5036], ["In", 0.9459, 0.5063, 0.1797], ["O", 0.2909, 0.744, 0.4703], ["Hf", 0.8501, 0.3291, 0.4946], ["O", 0.6803, 0.0197, 0.4717], ["Hf", 0.6964, 0.9242, 0.8097], ["O", 0.9853, 0.861, 0.1946], ["O", 0.2151, 0.0747, 0.68], ["O", 0.0305, 0.721, 0.4733], ["Hf", 0.0934, 0.7345, 0.0852], ["In", 0.2529, 0.6365, 0.8094], ["O", 0.7729, 0.8412, 0.67], ["Hf", 0.7825, 0.6583, 0.6163], ["O", 0.9108, 0.1511, 0.5338], ["O", 0.2287, 0.282, 0.9504], ["O", 0.5989, 0.319, 0.0969], ["O", 0.5003, 0.2088, 0.6139], ["O", 0.6969, 0.3192, 0.5882], ["O", 0.3246, 0.6379, 0.2549], ["O", 0.0293, 0.8665, 0.9715], ["In", 0.066, 0.7727, 0.6466], ["O", 0.7209, 0.6008, 0.769], ["O", 0.9524, 0.6429, 0.0432], ["O", 0.705, 0.241, 0.8553], ["Hf", 0.5342, 0.0432, 0.5652], ["Hf", 0.1294, 0.3027, 0.3821], ["Hf", 0.7286, 0.3631, 0.9914], ["O", 0.8922, 0.2662, 0.9684], ["O", 0.3743, 0.9904, 0.2257], ["O", 0.1492, 0.5857, 0.6693], ["In", 0.6606, 0.3327, 0.2645], ["O", 0.5881, 0.4247, 0.8885], ["O", 0.9212, 0.2926, 0.7121], ["O", 0.6009, 0.1204, 0.2511], ["O", 0.4136, 0.9004, 0.6017], ["In", 0.9297, 0.2424, 0.19]]}, "run_times": ["r²SCAN and HSE06 on the channel's crystal in our DFT code (4 atoms): 11 s on 16 vCPUs (Intel Xeon).", "melt, quench and vibrations of the glass with PET-MAD, 6 runs (114 atoms): 968 to 2,428 s each on 4 vCPUs (AMD EPYC, Intel Xeon).", "r²SCAN relaxation of the glass in our DFT code, 6 runs (114 atoms): 215 to 693 s each on 16 vCPUs (AMD EPYC, Intel Xeon).", "levels of the glass in our DFT code, once with HSE06 and twice with dielectric-dependent PBE0, 6 runs (114 atoms): 600 to 2,078 s each on 16 vCPUs (AMD EPYC, Intel Xeon).", "melt and quench of the insulator on the channel with PET-MAD, 10 runs (291 atoms): 812 to 2,088 s each on 16 vCPUs (AMD EPYC, Intel Xeon).", "r²SCAN relaxation of the stack in our DFT code, 10 runs (381 atoms): 445 to 1,617 s each on 16 vCPUs (AMD EPYC, Intel Xeon)."]}